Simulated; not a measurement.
{"formula": "HfZrO4", "space_group": "P-1", "property": "surface energy and band edges", "of": {"face": "(1 1 1)", "termination": "O, with O at 0.38 Å and O at 0.55 Å beneath it as cut"}, "method": {"name": "r²SCAN on a slab, with HSE06 for the band edges that are marked so", "program": "dft", "known_error": "In our tests on ten faces, ionisation energies were on average 0.4 eV off in HSE06 and 0.8 in r²SCAN, and up to 1.1 and 1.7 too low (MgO), and seven faces' affinities 0.3 and 0.4 eV off on average, and up to 0.9 and 1.2; the surface energy is untested."}, "notes": ["The band edges are the crystal's own, and leave out the face's states in the gap.", "The cut breaks 9.0 Zr–O (2.05 to 2.27 Å) and 4.5 Hf–O (2.16 Å) bonds per nm², for the two new faces together.", "The slab is bare and stoichiometric. A learned potential (PET-OMat) chose its cut and starting positions, from which r²SCAN relaxed it, with its middle held. A reconstruction may have been missed.", "The values leave out spin–orbit coupling.", "The remaining notes are on the crystal's structure and ground state.", "The gap in r²SCAN is typically 20 to 30% too narrow, by our tests."], "values": {"surface_energy_J_per_m2": 1.21, "ionisation_energy_eV": 7.18, "electron_affinity_eV": 2.87, "ionisation_energy_hse06_eV": 7.89, "electron_affinity_hse06_eV": 2.51, "gap_at_face_eV": 3.91, "filled_surface_states_above_valence_top_eV": 0.4, "tensile_surface_stress_averaged_over_directions_N_per_m": 3.2, "outer_atoms_move_out_from_slab_middle_A": {"O": 0.0}}, "structure": {"cell": {"a": 5.134, "b": 5.204, "c": 5.313, "alpha": 89.89, "beta": 80.57, "gamma": 89.85}, "sites": [["Hf", "2i", 0.223, 0.4588, 0.2084], ["Zr", "2i", 0.2246, 0.0427, 0.7095], ["O", "2i", 0.0505, 0.7553, 0.9783], ["O", "2i", 0.052, 0.7404, 0.4781], ["O", "2i", 0.429, 0.1673, 0.3436], ["O", "2i", 0.4319, 0.3343, 0.8448]], "relaxed_in": "r²SCAN", "starting_structure": "an ordered model of a disordered alloy, made by putting other elements into a structure from the Materials Project or the Crystallography Open Database and relaxing it with the learned potential PET-OMat", "slab": {"atoms": 72, "thickness_A": 19.0, "surface_cell": {"a": 6.76, "b": 7.3, "gamma": 116.3}}}, "ground_state": {"method": "r²SCAN", "program": "dft", "energy_above_hull_meV_per_atom": 0, "magnetic_order": "none"}, "run_times": {"this_property": ["The learned potential PET-OMat, first guess at the structure, which DFT may not use (12 atoms): 10 s on 4 vCPUs (AMD EPYC).", "The learned potential PET-OMat, screening and relaxations of candidate slabs, 3 runs (at most 128 atoms): from 41 s (1 face) to 5.8 min (13 faces) on 16 vCPUs, summing to 7.8 min.", "r²SCAN relaxation in a fixed cell, 6 runs (cell with vacuum): from 17 s (48 atoms, 9 k-points, 7 steps) to 49 s (24 atoms, 16 k-points, 6 steps) on 16 vCPUs, summing to 2.8 min.", "r²SCAN single point, 5 runs (cell with vacuum): from 12 s (48 atoms, 9 k-points) to 22 s (72 atoms, 9 k-points) on 16 vCPUs, summing to 82 s.", "r²SCAN single point, 7 runs: from 10 s (12 atoms, 72 k-points) to 34 s (48 atoms, 4 k-points, cell with vacuum) on 4 vCPUs, summing to 2.2 min.", "r²SCAN single point with band energies, 3 runs (cell with vacuum): from 26 s (36 atoms, 16 k-points, bands at 38 k-points) to 65 s (72 atoms, 9 k-points, bands at 20 k-points) on 16 vCPUs, summing to 2.3 min.", "r²SCAN single point with band energies, 2 runs (12 atoms, 48 k-points, bands at 1 k-point): 8 to 9 s each on 4 vCPUs (AMD EPYC).", "HSE06 single point with band energies (12 atoms, 48 k-points, bands at 2 k-points): 14 s on 16 vCPUs (AMD EPYC).", "HSE06 single point, 3 runs (cell with vacuum): from 2.8 min (24 atoms, 9 k-points) to 11 min (48 atoms, 4 k-points) on 16 vCPUs (AMD EPYC), summing to 23 min.", "Together these used 10 vCPU-hours.", "These runs were for 3 cuts of its faces together."]}}